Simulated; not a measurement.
{"material": "Fe(110) on MoN(10−10) (δ-MoN structure)", "family": "metal films on conducting carbides and nitrides", "design": {"metal": "Fe(110)", "substrate": "MoN(10-10)"}, "interface": "Fe(110) on MoN(10−10) (δ-MoN structure)", "metal_structure": "bcc", "model": "A clean film on a clean face, at 0 K. It is strained to a common cell with at least six of its atoms to a layer, and never to a smaller one or a multiple of that, even where the two lattices match, so it usually meets the face at many different sites. The work of adhesion is the work to part them, or twice the metal's surface energy if that is less. The contact angle follows from it by the Young–Dupré equation.", "method": "r²SCAN+rVV10 with PAW at 450 eV, in the DFT code. The learned potential PET-MAD searched for the face's reconstruction and the film's placing, and DFT relaxed the lowest that it found, with the ceramic's lower half held and the film's outer layers rigid. There is no dipole correction. Each material's crystal and surface energy, and an insulator's band edges, were calculated once beforehand, and aren't among this design's timed runs.", "check_against_measurements": {"summary": "The work of adhesion was compared with published wetting, mostly read at second hand (Samsonov 1980, Xiao 1996, Nicholas 1998, Frage 2002, and others). Nearly all is of liquid drops, whose works were divided by 0.78, the median ratio of the liquids' measured tensions to the calculated surface energies. Only six pairs on these crystals were scored, too few for a verdict. Changes between Ag, Cu, Co and Ni on TiN were 0.89 J/m² off, against 1.68 for predicting none. The one change of substrate was 2.7 J/m² off, against a single doubtful angle for Co on ZrN, so the least change is supported only for a change of metal. On TiN and TiC, Ag, Cu, Co and Sn came out 0.5 to 1.2 J/m² too high. Pairs that reacted in the laboratory or were disputed were left out, though some are allowed here, such as Co on TiC. The angle was not scored, and the height is unchecked. Those six are all on the rock salt structure. Two that were found later, Cu on Mo₂C and Ag on Ti₂SnC, were missed by 0.1 and 0.2 J/m². The second was calculated to wet fully, so its value is just twice silver's surface energy. The other structures are unchecked, as are films of Sb, Bi and compounds.", "properties": {"work of adhesion": {"bar": "missed, with an error in a change of 1.30 J/m² where at most 0.45 was allowed, on 4 independent changes where 8 were needed", "least_change_taken_as_resolved": "1.5 J/m²"}}}, "known_limit": "The work to part is the strained film's, while the metal's surface energy is the unstrained one. The contact angle, the cap on the work of adhesion and any interface energy therefore mix the two, and may be biased where the strain changes the film's area by over 5%, as it does in this cell. The size of that bias wasn't calculated.", "warnings": ["PET-MAD has no spin and distorts iron films, so this placing is little better than random. A defect left in the film can lower the work by about 0.25 J/m².", "The pair was screened for reactions by a potential with no spin, which can miss this metal's."], "work_of_adhesion_J_per_m2": 3.57, "work_to_part_J_per_m2": 3.57, "work_to_part_before_sides_relax_J_per_m2": 3.89, "work_to_part_by_PET_MAD_J_per_m2": 3.71, "given_back_as_sides_relax_J_per_m2": {"film": 0.06, "ceramic": 0.26}, "contact_angle_degrees": 75, "metal_surface_energy_J_per_m2": 2.84, "ceramic_surface_energy_mean_of_both_faces_J_per_m2": 2.47, "first_layer_above_highest_ceramic_atom_angstrom": 1.64, "first_layer_to_nearest_ceramic_atom": {"Fe–N": {"least_angstrom": 1.91, "mean_angstrom": 2.13, "film_atoms": 12, "film_atoms_near_the_least": 10, "near_means_within_angstrom": 0.35}, "Fe–Mo": {"least_angstrom": 2.66, "mean_angstrom": 2.74, "film_atoms": 12, "film_atoms_near_the_least": 12, "near_means_within_angstrom": 0.35}}, "in_the_top_angstrom_of_a_cell_of_the_bare_face": "3 N and 4 Mo", "area_angstrom2": 64.4, "film_principal_strains": [-0.0139, -0.0549], "angle_as_laid_between_film_shortest_in_plane_bond_and_face_shortest_repeat_degrees": 53.6, "k_mesh": [5, 2, 1], "crystals": ["MoN is indexed in P63mc, with a = 5.723 Å, c = 5.630 Å, as DFT relaxed it. It started from the Crystallography Open Database's entry 1532798, which PET-MAD relaxed first."], "structure_relaxed_by_PET_MAD": {"cell_angstrom": [[0.0, 5.63, 0.0], [-11.447, 0.0, 0.0], [0.0, 0.0, 27.19]], "elements": ["N", "N", "N", "N", "Mo", "Mo", "Mo", "Mo", "Mo", "Mo", "Mo", "Mo", "N", "N", "N", "N", "N", "N", "N", "N", "Mo", "Mo", "Mo", "Mo", "Mo", "Mo", "Mo", "Mo", "N", "N", "N", "N", "N", "N", "N", "N", "Mo", "Mo", "Mo", "Mo", "Mo", "Mo", "Mo", "Mo", "N", "N", "N", "N", "N", "N", "N", "N", "Mo", "Mo", "Mo", "Mo", "Mo", "Mo", "Mo", "Mo", "N", "N", "N", "N", "Fe", "Fe", "Fe", "Fe", "Fe", "Fe", "Fe", "Fe", "Fe", "Fe", "Fe", "Fe", "Fe", "Fe", "Fe", "Fe", "Fe", "Fe", "Fe", "Fe", "Fe", "Fe", "Fe", "Fe", "Fe", "Fe", "Fe", "Fe", "Fe", "Fe", "Fe", "Fe", "Fe", "Fe", "Fe", "Fe", "Fe", "Fe", "Fe", "Fe", "Fe", "Fe", "Fe", "Fe", "Fe", "Fe", "Fe", "Fe"], "positions_angstrom": [[-4.288, 4.186, 5.59], [-10.011, 4.186, 5.59], [-1.424, 4.196, 5.5], [-7.148, 4.196, 5.5], [-2.812, 2.825, 6.243], [-8.536, 2.825, 6.243], [-0.028, 5.572, 6.238], [-5.752, 5.572, 6.238], [-0.038, 2.823, 6.262], [-5.762, 2.823, 6.262], [-2.816, 5.578, 6.24], [-8.539, 5.578, 6.24], [-1.422, 1.383, 5.604], [-7.145, 1.383, 5.604], [-4.288, 1.391, 6.772], [-10.011, 1.391, 6.772], [-0.004, 4.248, 7.83], [-5.728, 4.248, 7.83], [-2.849, 4.162, 7.829], [-8.572, 4.162, 7.829], [-4.236, 0.009, 8.526], [-9.959, 0.009, 8.526], [-1.493, 0.021, 8.553], [-7.216, 0.021, 8.553], [-4.334, 2.782, 8.55], [-10.057, 2.782, 8.55], [-1.375, 2.792, 8.59], [-7.099, 2.792, 8.59], [0.0, 1.276, 9.42], [-5.723, 1.276, 9.42], [-2.862, 1.454, 9.421], [-8.585, 1.454, 9.421], [-1.429, 4.172, 10.274], [-7.157, 4.177, 10.28], [-4.294, 4.269, 10.257], [-10.02, 4.275, 10.253], [-11.364, 2.802, 11.072], [-5.632, 2.807, 11.088], [-2.767, 5.623, 11.128], [-8.511, 5.639, 11.171], [-2.945, 2.817, 11.178], [-8.675, 2.83, 11.137], [-5.815, 5.58, 11.137], [-0.082, 5.572, 11.142], [-4.309, 1.336, 11.916], [-10.04, 1.375, 11.918], [-1.41, 1.438, 11.91], [-7.138, 1.487, 11.911], [-2.872, 4.244, 12.746], [-8.591, 4.226, 12.742], [0.029, 4.245, 14.32], [-5.702, 4.221, 14.321], [-1.42, -0.024, 13.571], [-7.146, 0.03, 13.503], [-4.322, -0.042, 13.543], [-10.038, 0.01, 13.528], [-1.414, 2.829, 13.497], [-7.138, 2.878, 13.572], [-4.31, 2.805, 13.511], [-10.037, 2.86, 13.513], [-2.866, 1.436, 14.19], [-8.598, 1.417, 14.195], [-0.027, 1.404, 14.354], [-5.755, 1.438, 14.343], [-14.375, 5.294, 15.887], [-16.442, 6.279, 15.895], [-10.438, 4.681, 16.029], [-12.284, 6.252, 16.127], [-14.31, 7.685, 15.947], [-16.153, 3.818, 16.012], [-6.875, 4.628, 15.836], [-8.585, 6.445, 15.964], [-10.722, 7.844, 15.903], [-12.602, 3.87, 15.835], [-6.559, 7.88, 16.11], [-8.658, 3.205, 15.856], [-14.114, 3.745, 17.676], [-15.84, 5.204, 17.845], [-10.113, 3.295, 17.851], [-11.972, 4.81, 17.864], [-13.85, 6.307, 17.842], [-15.934, 7.653, 17.715], [-6.241, 3.692, 17.86], [-8.388, 4.744, 17.672], [-10.208, 6.476, 17.723], [-12.204, 7.982, 17.713], [-6.492, 6.148, 17.701], [-8.121, 7.844, 17.834], [-14.495, 4.955, 19.671], [-16.403, 6.362, 19.671], [-10.68, 4.955, 19.671], [-12.588, 6.362, 19.671], [-14.495, 7.77, 19.671], [-16.403, 3.547, 19.671], [-6.864, 4.955, 19.671], [-8.772, 6.362, 19.671], [-10.68, 7.77, 19.671], [-12.588, 3.547, 19.671], [-6.864, 7.77, 19.671], [-8.772, 3.547, 19.671], [-14.495, 3.547, 21.69], [-16.403, 4.955, 21.69], [-10.68, 3.547, 21.69], [-12.588, 4.955, 21.69], [-14.495, 6.362, 21.69], [-16.403, 7.77, 21.69], [-6.864, 3.547, 21.69], [-8.772, 4.955, 21.69], [-10.68, 6.362, 21.69], [-12.588, 7.77, 21.69], [-6.864, 6.362, 21.69], [-8.772, 7.77, 21.69]]}, "structure_relaxed_by_DFT": {"cell_angstrom": [[0.0, 5.63, 0.0], [-11.447, 0.0, 0.0], [0.0, 0.0, 27.19]], "elements": ["N", "N", "N", "N", "Mo", "Mo", "Mo", "Mo", "Mo", "Mo", "Mo", "Mo", "N", "N", "N", "N", "N", "N", "N", "N", "Mo", "Mo", "Mo", "Mo", "Mo", "Mo", "Mo", "Mo", "N", "N", "N", "N", "N", "N", "N", "N", "Mo", "Mo", "Mo", "Mo", "Mo", "Mo", "Mo", "Mo", "N", "N", "N", "N", "N", "N", "N", "N", "Mo", "Mo", "Mo", "Mo", "Mo", "Mo", "Mo", "Mo", "N", "N", "N", "N", "Fe", "Fe", "Fe", "Fe", "Fe", "Fe", "Fe", "Fe", "Fe", "Fe", "Fe", "Fe", "Fe", "Fe", "Fe", "Fe", "Fe", "Fe", "Fe", "Fe", "Fe", "Fe", "Fe", "Fe", "Fe", "Fe", "Fe", "Fe", "Fe", "Fe", "Fe", "Fe", "Fe", "Fe", "Fe", "Fe", "Fe", "Fe", "Fe", "Fe", "Fe", "Fe", "Fe", "Fe", "Fe", "Fe", "Fe", "Fe"], "positions_angstrom": [[-4.288, 4.186, 5.59], [-10.011, 4.186, 5.59], [-1.424, 4.196, 5.5], [-7.148, 4.196, 5.5], [-2.812, 2.825, 6.243], [-8.536, 2.825, 6.243], [-0.028, 5.572, 6.238], [-5.752, 5.572, 6.238], [-0.038, 2.823, 6.262], [-5.762, 2.823, 6.262], [-2.816, 5.578, 6.24], [-8.539, 5.578, 6.24], [-1.422, 1.383, 5.604], [-7.145, 1.383, 5.604], [-4.288, 1.391, 6.772], [-10.011, 1.391, 6.772], [-0.004, 4.248, 7.83], [-5.728, 4.248, 7.83], [-2.849, 4.162, 7.829], [-8.572, 4.162, 7.829], [-4.236, 0.009, 8.526], [-9.959, 0.009, 8.526], [-1.493, 0.021, 8.553], [-7.216, 0.021, 8.553], [-4.334, 2.782, 8.55], [-10.057, 2.782, 8.55], [-1.375, 2.792, 8.59], [-7.099, 2.792, 8.59], [0.0, 1.276, 9.42], [-5.723, 1.276, 9.42], [-2.862, 1.454, 9.421], [-8.585, 1.454, 9.421], [-1.431, 4.193, 10.264], [-7.155, 4.191, 10.267], [-4.292, 4.249, 10.235], [-10.018, 4.248, 10.231], [-11.382, 2.792, 11.043], [-5.654, 2.789, 11.041], [-2.809, 5.612, 11.127], [-8.538, 5.63, 11.123], [-2.917, 2.798, 11.114], [-8.642, 2.814, 11.115], [-5.798, 5.576, 11.108], [-0.068, 5.576, 11.105], [-4.305, 1.358, 11.885], [-10.032, 1.382, 11.885], [-1.418, 1.423, 11.882], [-7.145, 1.447, 11.882], [-2.87, 4.226, 12.718], [-8.592, 4.236, 12.719], [-0.016, 4.228, 14.238], [-5.739, 4.231, 14.242], [-1.42, -0.025, 13.483], [-7.157, 0.015, 13.456], [-4.326, -0.033, 13.487], [-10.031, -0.001, 13.457], [-1.428, 2.825, 13.44], [-7.134, 2.861, 13.465], [-4.313, 2.831, 13.446], [-10.05, 2.863, 13.469], [-2.869, 1.413, 14.182], [-8.592, 1.454, 14.188], [-0.01, 1.415, 14.3], [-5.733, 1.417, 14.297], [-14.337, 4.998, 15.888], [-16.243, 6.421, 15.986], [-10.509, 4.861, 15.959], [-12.432, 6.426, 15.99], [-14.334, 7.856, 15.905], [-16.226, 3.624, 15.954], [-6.721, 4.856, 15.964], [-8.614, 6.255, 15.911], [-10.518, 7.696, 15.986], [-12.447, 3.628, 15.953], [-6.714, 7.689, 15.975], [-8.616, 3.493, 15.871], [-14.331, 3.558, 17.998], [-16.231, 4.96, 18.019], [-10.508, 3.525, 18.02], [-12.429, 4.956, 18.017], [-14.33, 6.378, 18.004], [-16.236, 7.776, 18.026], [-6.704, 3.528, 18.016], [-8.608, 4.925, 17.997], [-10.513, 6.339, 18.028], [-12.428, 7.779, 18.027], [-6.704, 6.338, 18.027], [-8.606, 7.74, 18.001], [-14.32, 4.947, 20.08], [-16.228, 6.354, 20.08], [-10.504, 4.947, 20.08], [-12.412, 6.354, 20.08], [-14.32, 7.762, 20.08], [-16.228, 3.539, 20.08], [-6.688, 4.947, 20.08], [-8.596, 6.354, 20.08], [-10.504, 7.762, 20.08], [-12.412, 3.539, 20.08], [-6.688, 7.762, 20.08], [-8.596, 3.539, 20.08], [-14.32, 3.539, 22.099], [-16.228, 4.947, 22.099], [-10.504, 3.539, 22.099], [-12.412, 4.947, 22.099], [-14.32, 6.354, 22.099], [-16.228, 7.762, 22.099], [-6.689, 3.539, 22.099], [-8.596, 4.947, 22.099], [-10.504, 6.354, 22.099], [-12.412, 7.762, 22.099], [-6.689, 6.354, 22.099], [-8.596, 7.762, 22.099]]}, "run_times": ["search of a film's placings with PET-MAD (112 atoms): 191 s on 16 vCPUs (AMD EPYC).", "r²SCAN+rVV10 relaxation of a slab (112 atoms): 1,097 s on 60 vCPUs (AMD EPYC).", "r²SCAN+rVV10 relaxation of a slab, 4 runs (48 to 64 atoms): 129 to 547 s each on 16 vCPUs (Intel Xeon)."]}